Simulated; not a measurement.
{"material": "amorphous SiO₂/largely crystalline HfO₂ with an oxide layer of 50% Nb and 50% Zr, at 10.9×10¹⁴ cations/cm²", "family": "thinner and thicker dipole layers between amorphous silica and largely crystalline hafnia", "design": {"dopant": "Zr", "codopant": "Nb", "share": 50, "cations": 12}, "added_cations_1e14_per_cm2": {"Nb": 5.44, "Zr": 5.44}, "method": "Learned potentials made this structure. NEP89 quenched the two films, and PET-MAD relaxed them, and then, with every mass set to 25 u, melted the middle of the stack at 5000 K, held it at 3200 K for 4.5 ps, cooled it to 1400 K in 9 ps and then to 100 K, and relaxed it. r²SCAN at 500 eV (PAW, Γ point, dipole correction) then relaxed it for up to 12 steps, towards 0.12 eV/Å. Atoms tagged 0 stayed where the potentials put them, and those tagged 2 moved as one body. The undoped stacks' and crystalline oxides' values were calculated beforehand in the DFT code, with the same PAW files. A threshold shift is the vacuum step of a blank, which is the same stack with a layer of HfO₂, less this stack's. The blank's layer has as many cations as this one. What HSE06 adds to the blank is taken from a blank with eight. No cell was tested for whether bonds still join the silica to the hafnia.", "check_against_measurements": "At this dose the method failed its check. With La, Al and Y, mean shifts from the blank were 0.37 V off, where predicting no shift gives 0.29, though the three came out in the measured order. From the stack with no layer, which wasn't the check's zero, they were 0.20 V off. The measured values were interpolated or scaled from other doses, and the other elements and quantities are unchecked at this one. No measured shift was compared for Nb. No measured shift was compared for Zr.", "limits": "There is no silicon channel, gate metal or fixed charge, and the layer was put at the interface by hand. The potentials have no explicit long-range electrostatics. PET-MAD's energies favour large dipoles more than r²SCAN's do, so it probably exaggerates differences between layers. The slab's free faces can set its gap. The melt's height is fixed by an assumed volume for each oxide, which the added thickness mostly repeats.", "note": "This is one small glass. Its step scatters from glass to glass by 0.6 to 1.2 V, depending on the layer, so only the mean of many is a prediction. A state's shares are as the DFT code divides it among the atoms, and another division would give other shares.", "zero_of_the_shifts": "The blank only adds HfO₂ to HfO₂, which should shift nothing, yet its vacuum step lies 0.41 ± 0.05 V from that of the stack with no layer, for an unknown cause. So the zero of these shifts is unsure by about that much, and those from the blank were mostly more negative than the measured ones. This layer's mean shift is negative from the blank and positive from the stack with no layer, so the calculation doesn't show which way it moves a threshold.", "threshold_shift_of_all_cells_V": {"mean": -0.252, "standard_error": 0.07, "cells": 127, "mean_from_the_stack_with_no_layer": 0.148}, "r2SCAN": {"vacuum_step_hafnia_less_silica_eV": 0.372, "slab_gap_eV": 2.394, "highest_filled_state_shares": {"O": 0.96, "Si": 0.0, "Hf": 0.04, "Zr": 0.0, "Nb": 0.0}, "lowest_empty_state_shares": {"O": 0.31, "Si": 0.0, "Hf": 0.03, "Zr": 0.03, "Nb": 0.63}, "threshold_shift_V": -2.045, "largest_force_left_eV_per_angstrom": 0.337, "dopants": {"Nb": {"effective_coordination_number": 4.38, "oxygen_bond_angstrom": 1.887, "share_of_its_oxygens_on_Si": 0.04, "share_of_its_oxygens_on_Hf": 0.5}, "Zr": {"effective_coordination_number": 5.02, "oxygen_bond_angstrom": 2.051, "share_of_its_oxygens_on_Si": 0.15, "share_of_its_oxygens_on_Hf": 0.44}}, "Si_O_Si_bridges": 45, "oxygens_on_one_Si": 6, "O_O_bonds": 0}, "structure_from_the_learned_potentials": {"cell_angstrom": [10.5, 10.5, 31.0], "elements": "O O O O O Si Si O Si Si Si Si O O O O O O Si O O O Si O Si Si O Si Si O O O O O O Si O O O O Si O O O O Si Si Si O O O Si Si Si O O O O O O O Si O O O Si O O Si Si O O Hf O O O Hf Hf O O O O Hf O O Hf O O Hf O Hf O O O Hf O O O O O Hf Hf O O O O O O O Hf O O O O O O O Hf Hf Hf Hf O O O O O Hf O O Hf Hf O O Hf Hf O O Hf Hf O Hf Hf O O O O Zr O O Zr O O O O Nb O O O O Nb O Nb O Zr O Nb O O O Nb Zr O O O Zr O Nb O O O O Zr O", "tags": "000111011101001011000011101100111010001100010100101011000010011110001111122112112121112111222211122221122222211211121122211122222212112112111221111111111111111111111111111111111111111", "positions_angstrom": [[0.65, 7.372, 8.599], [7.923, 1.244, 8.828], [8.606, 9.774, 5.815], [1.64, 5.619, 13.792], [4.421, 9.782, 12.198], [8.344, 6.545, 9.727], [7.054, 9.508, 6.258], [7.541, 6.221, 11.128], [7.951, 2.847, 9.179], [6.016, 6.924, 11.422], [3.577, 5.791, 7.19], [4.784, 9.593, 10.638], [9.646, 9.429, 8.122], [1.666, 3.479, 5.263], [9.039, 7.939, 10.094], [0.365, 2.667, 7.361], [5.487, 9.071, 14.876], [1.186, 3.853, 9.754], [6.63, 6.561, 6.993], [2.725, 1.775, 6.884], [2.504, 6.864, 6.591], [7.392, 6.573, 8.437], [2.17, 1.737, 12.665], [10.271, 1.782, 15.449], [5.372, 4.029, 10.798], [6.426, 0.661, 8.565], [5.62, 0.323, 9.941], [10.21, 4.261, 10.264], [10.016, 9.482, 6.554], [9.395, 3.806, 5.49], [9.184, 3.02, 10.234], [9.472, 5.432, 9.457], [3.386, 10.337, 15.281], [0.58, 0.2, 6.372], [3.873, 4.327, 14.197], [1.262, 1.297, 7.374], [8.175, 3.65, 7.803], [7.003, 2.709, 5.564], [6.583, 3.436, 9.877], [3.918, 3.561, 10.189], [0.353, 3.848, 6.214], [1.536, 0.612, 8.803], [5.041, 6.431, 7.282], [9.971, 7.688, 18.259], [3.737, 4.37, 6.444], [1.36, 4.765, 12.459], [5.783, 1.675, 5.873], [3.136, 2.977, 5.879], [10.312, 4.888, 11.818], [4.432, 2.27, 5.146], [1.616, 0.901, 13.879], [7.929, 3.869, 6.217], [2.656, 4.575, 9.94], [1.933, 10.34, 10.136], [6.676, 9.743, 7.83], [6.801, 7.912, 6.088], [5.627, 1.62, 7.507], [6.175, 0.134, 5.431], [1.44, 3.184, 12.62], [0.434, 5.36, 6.831], [0.163, 8.031, 6.138], [10.298, 8.553, 9.31], [0.714, 9.299, 10.397], [2.381, 5.374, 11.341], [5.167, 5.649, 10.847], [0.928, 6.899, 7.044], [2.892, 5.455, 8.621], [7.207, 5.324, 6.106], [4.738, 3.082, 13.553], [3.046, 5.656, 14.648], [1.968, 0.927, 11.297], [3.739, 2.076, 12.788], [5.257, 0.577, 15.822], [1.52, 0.162, 23.841], [10.264, 8.267, 25.851], [3.398, 1.276, 22.132], [8.693, 10.495, 21.726], [3.267, 1.578, 24.325], [7.476, 3.911, 21.87], [8.164, 2.648, 16.18], [6.768, 0.209, 25.796], [7.902, 6.41, 19.899], [10.265, 6.827, 24.328], [1.906, 4.112, 21.1], [0.452, 4.901, 17.877], [10.216, 0.563, 18.85], [5.015, 7.942, 24.038], [5.485, 1.205, 20.054], [0.705, 3.654, 19.588], [8.31, 0.756, 19.929], [5.016, 9.415, 25.426], [8.527, 5.413, 23.842], [3.266, 0.209, 25.797], [8.513, 7.939, 24.04], [1.78, 1.103, 15.882], [3.064, 6.727, 22.109], [1.796, 6.667, 19.803], [6.762, 8.268, 25.854], [5.016, 2.693, 24.034], [6.768, 5.458, 25.797], [5.016, 4.164, 25.425], [1.443, 7.714, 21.457], [6.896, 6.641, 22.23], [10.269, 5.458, 25.801], [3.266, 5.46, 25.799], [3.267, 8.269, 25.852], [8.527, 0.162, 23.842], [1.518, 5.412, 23.842], [10.268, 0.207, 25.799], [1.524, 0.613, 21.672], [10.178, 1.34, 22.259], [8.516, 2.69, 24.039], [0.859, 0.075, 17.313], [2.494, 9.398, 21.4], [6.644, 1.382, 22.197], [1.516, 7.94, 24.041], [1.616, 3.164, 16.188], [3.354, 5.302, 20.695], [3.265, 6.829, 24.326], [6.764, 6.829, 24.328], [1.516, 9.414, 25.427], [10.389, 9.722, 20.788], [7.01, 8.454, 18.736], [5.426, 2.296, 14.733], [5.021, 0.166, 23.841], [10.268, 3.018, 25.849], [8.517, 9.413, 25.427], [6.764, 3.019, 25.85], [1.519, 2.69, 24.037], [1.519, 4.164, 25.426], [8.65, 5.56, 21.659], [3.268, 3.018, 25.851], [4.828, 6.589, 19.679], [4.993, 0.037, 21.647], [6.765, 1.58, 24.326], [10.203, 6.894, 22.145], [5.192, 9.857, 17.479], [8.52, 4.164, 25.426], [6.381, 7.612, 20.617], [2.737, 8.056, 17.584], [6.616, 0.051, 18.789], [10.268, 1.577, 24.325], [5.017, 5.414, 23.84], [5.51, 6.93, 16.768], [10.019, 2.457, 18.217], [2.759, 5.502, 16.246], [4.543, 8.064, 18.19], [4.776, 3.942, 21.121], [1.671, 8.54, 13.514], [8.211, 6.998, 17.896], [9.625, 4.56, 14.605], [8.171, 4.973, 17.256], [1.167, 1.578, 19.929], [9.342, 7.171, 13.303], [6.89, 3.487, 17.359], [8.523, 0.0, 17.549], [5.72, 3.602, 12.338], [5.624, 8.19, 10.469], [9.723, 4.365, 20.532], [3.322, 3.733, 17.027], [6.04, 7.364, 12.939], [6.275, 2.95, 20.953], [7.19, 0.423, 14.99], [10.007, 3.666, 16.408], [6.912, 5.525, 14.493], [0.074, 8.135, 14.342], [7.867, 7.701, 15.889], [9.772, 9.73, 14.861], [3.324, 9.539, 9.902], [6.253, 7.292, 15.083], [1.186, 6.82, 17.749], [3.88, 6.996, 14.398], [0.492, 7.182, 15.816], [3.603, 1.85, 16.777], [8.485, 5.416, 13.363], [6.289, 1.571, 17.428], [8.776, 0.615, 15.795], [2.916, 4.116, 18.747], [6.936, 3.43, 19.212], [5.201, 4.152, 16.905], [6.957, 9.368, 21.584], [3.669, 8.976, 13.837], [4.96, 9.181, 20.075]]}, "structure_after_r2SCAN": {"cell_angstrom": [10.5, 10.5, 31.0], "elements": "O O O O O Si Si O Si Si Si Si O O O O O O Si O O O Si O Si Si O Si Si O O O O O O Si O O O O Si O O O O Si Si Si O O O Si Si Si O O O O O O O Si O O O Si O O Si Si O O Hf O O O Hf Hf O O O O Hf O O Hf O O Hf O Hf O O O Hf O O O O O Hf Hf O O O O O O O Hf O O O O O O O Hf Hf Hf Hf O O O O O Hf O O Hf Hf O O Hf Hf O O Hf Hf O Hf Hf O O O O Zr O O Zr O O O O Nb O O O O Nb O Nb O Zr O Nb O O O Nb Zr O O O Zr O Nb O O O O Zr O", "tags": "000111011101001011000011101100111010001100010100101011000010011110001111122112112121112111222211122221122222211211121122211122222212112112111221111111111111111111111111111111111111111", "positions_angstrom": [[0.65, 7.372, 8.599], [7.923, 1.244, 8.828], [8.606, 9.774, 5.815], [1.888, 5.451, 13.878], [4.502, 9.76, 12.13], [8.29, 6.583, 9.779], [7.054, 9.508, 6.258], [7.449, 6.329, 11.159], [7.969, 2.838, 9.181], [5.867, 6.884, 11.282], [3.577, 5.791, 7.19], [4.791, 9.572, 10.565], [9.646, 9.429, 8.122], [1.666, 3.479, 5.263], [9.023, 7.97, 10.093], [0.365, 2.667, 7.361], [5.848, 8.827, 14.892], [1.179, 3.878, 9.74], [6.63, 6.561, 6.993], [2.725, 1.775, 6.884], [2.504, 6.864, 6.591], [7.392, 6.573, 8.437], [2.294, 1.594, 12.697], [10.56, 1.558, 15.491], [5.352, 3.955, 10.754], [6.426, 0.661, 8.565], [5.619, 0.333, 9.922], [10.227, 4.258, 10.324], [10.016, 9.482, 6.554], [9.395, 3.806, 5.49], [9.2, 3.02, 10.238], [9.442, 5.464, 9.62], [3.701, 10.048, 15.191], [0.58, 0.2, 6.372], [4.049, 4.059, 14.381], [1.262, 1.297, 7.374], [8.175, 3.65, 7.803], [7.003, 2.709, 5.564], [6.587, 3.374, 9.865], [3.902, 3.466, 10.135], [0.353, 3.848, 6.214], [1.536, 0.612, 8.803], [5.041, 6.431, 7.282], [10.25, 7.319, 18.335], [3.737, 4.37, 6.444], [1.52, 4.629, 12.534], [5.783, 1.675, 5.873], [3.136, 2.977, 5.879], [10.434, 4.762, 11.92], [4.432, 2.27, 5.146], [1.805, 0.708, 13.897], [7.929, 3.869, 6.217], [2.678, 4.536, 9.926], [1.949, 10.321, 10.124], [6.676, 9.743, 7.83], [6.801, 7.912, 6.088], [5.627, 1.62, 7.507], [6.175, 0.134, 5.431], [1.566, 3.055, 12.701], [0.434, 5.36, 6.831], [0.163, 8.031, 6.138], [10.294, 8.552, 9.313], [0.728, 9.285, 10.389], [2.462, 5.278, 11.374], [5.153, 5.564, 10.632], [0.928, 6.899, 7.044], [2.892, 5.455, 8.621], [7.207, 5.324, 6.106], [4.884, 2.888, 13.557], [3.259, 5.426, 14.821], [2.001, 0.892, 11.29], [3.857, 1.947, 12.76], [5.529, 0.314, 15.825], [1.815, -0.3, 23.978], [10.559, 7.806, 25.988], [3.631, 0.654, 22.212], [8.852, 10.324, 21.797], [3.562, 1.117, 24.461], [7.978, 3.375, 21.879], [8.478, 2.382, 16.253], [7.063, -0.253, 25.933], [8.209, 6.103, 20.035], [10.56, 6.365, 24.464], [2.396, 3.658, 21.201], [0.793, 4.589, 17.942], [10.452, 0.36, 18.951], [5.31, 7.48, 24.174], [5.772, 0.761, 20.131], [1.119, 3.384, 19.702], [8.408, 0.806, 20.036], [5.311, 8.953, 25.563], [8.822, 4.952, 23.979], [3.561, -0.252, 25.934], [8.808, 7.478, 24.177], [2.084, 0.784, 15.896], [3.534, 6.209, 22.231], [2.127, 6.057, 19.904], [7.057, 7.806, 25.991], [5.311, 2.231, 24.171], [7.063, 4.996, 25.933], [5.312, 3.703, 25.562], [1.785, 6.946, 21.662], [7.161, 6.194, 22.348], [10.564, 4.997, 25.938], [3.562, 4.998, 25.936], [3.562, 7.808, 25.989], [8.822, -0.3, 23.979], [1.814, 4.95, 23.979], [10.564, -0.254, 25.936], [1.725, 0.146, 21.746], [10.474, 0.936, 22.409], [8.812, 2.229, 24.176], [1.104, -0.103, 17.373], [2.186, 8.789, 21.384], [6.99, 0.969, 22.317], [1.811, 7.478, 24.178], [1.931, 2.84, 16.231], [3.876, 4.807, 20.803], [3.56, 6.368, 24.463], [7.059, 6.367, 24.464], [1.812, 8.953, 25.564], [10.306, 9.637, 20.584], [7.233, 8.234, 18.924], [5.684, 1.992, 14.595], [5.316, -0.296, 23.978], [10.563, 2.556, 25.986], [8.812, 8.952, 25.563], [7.06, 2.557, 25.987], [1.814, 2.228, 24.174], [1.814, 3.702, 25.563], [8.928, 5.154, 21.793], [3.564, 2.556, 25.988], [5.193, 6.186, 19.764], [5.355, -0.344, 21.796], [7.061, 1.119, 24.463], [10.455, 6.444, 22.305], [5.452, 9.58, 17.566], [8.815, 3.702, 25.563], [6.667, 7.248, 20.795], [2.986, 7.812, 17.904], [6.963, -0.156, 18.751], [10.563, 1.115, 24.462], [5.313, 4.953, 23.977], [5.752, 6.671, 17.025], [10.292, 2.276, 18.328], [2.951, 5.206, 16.409], [4.789, 7.852, 18.482], [5.281, 3.428, 21.198], [2.046, 8.297, 13.46], [8.451, 6.73, 18.075], [9.839, 4.437, 14.788], [8.424, 4.753, 17.303], [1.43, 1.284, 20.059], [9.686, 7.015, 13.412], [7.184, 3.253, 17.35], [8.818, -0.235, 17.651], [5.699, 3.594, 12.307], [5.585, 8.163, 10.294], [10.179, 4.131, 20.659], [3.638, 3.412, 17.049], [5.496, 7.275, 12.76], [6.78, 2.451, 20.916], [7.54, 0.169, 15.067], [10.341, 3.386, 16.534], [7.062, 5.564, 14.335], [0.506, 7.934, 14.401], [8.073, 7.461, 16.083], [10.168, 9.496, 14.953], [3.328, 9.527, 9.84], [6.42, 7.07, 15.363], [1.499, 6.502, 17.892], [4.109, 6.766, 14.741], [0.963, 7.073, 15.908], [3.921, 1.526, 16.743], [8.794, 5.29, 13.498], [6.543, 1.322, 17.412], [9.123, 0.356, 15.87], [3.344, 3.742, 18.798], [7.188, 3.191, 19.183], [5.497, 3.875, 16.804], [7.265, 9.0, 21.689], [4.067, 8.636, 13.718], [5.015, 8.671, 20.461]]}, "run_times": ["melt and quench of 2 cells with the learned potential PET-MAD, 64 runs (183 atoms): 2,606 to 5,944 s each on 4 vCPUs (AMD EPYC, Intel Xeon).", "r²SCAN relaxation, 127 runs (183 atoms): 111 to 763 s each on 16 vCPUs (AMD EPYC, Intel Xeon).", "HSE06 single point, 4 runs (183 atoms): 611 to 882 s each on 16 vCPUs (AMD EPYC, Intel Xeon)."]}